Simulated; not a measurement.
{"fragment": "TiCpCl2", "formula": "TiC5H5Cl2", "abbreviations": {"Cp": "cyclopentadienyl, C5H5"}, "face": "C54-TiSi₂(131)", "about": "Part of a network of reactions for the thermal atomic layer deposition of TiSi2 on itself. The slab was cut from the crystal at rev-vdW-DF2's lattice (a = 4.805, b = 8.267, c = 8.541 Å), and is 7.5 Å thick, with its lowest 50% of atoms held and Si and Ti outermost. In rev-vdW-DF2 its surface energy is 10% above that of the lowest face that was tried, (111), at chemical potentials midway between those of the film's equilibria with its two neighbouring solids. In rev-vdW-DF2's tests of this slab with Cl, CO and an adatom, a finer k-mesh than the energies' moved an energy of adsorption by up to 0.01 eV (0.8%), a wider cell (where the site was the same) by 0.008 eV (0.5%), and more held layers by 0.01 eV (0.7%), where the percentages are of those energies' mean size. By rev-vdW-DF2's static energies this ending would take up more Si even at the film's Si-poor limit, so a lone fragment here binds to a face that would probably be partly covered. The film is taken to be this form of the crystal, though it may grow in another, or be amorphous.", "method": "Plane-wave PAW DFT. rev-vdW-DF2 made the structures and vibrations, from starts that learned potentials proposed, and r²SCAN+rVV10, optB88-vdW and RPBE are single points on those structures. optB88-vdW is close kin to rev-vdW-DF2, so their agreement shows little, and RPBE has no dispersion, so it binds large fragments too weakly. A star marks what is adsorbed. Each fragment is alone in its cell on a clean face, where a film that grows is crowded and rough. Energies are electronic, with no zero-point energy unless they say so. The slab is Ti24Si48, with its lowest 36 atoms held, in a cell of 1.11 nm² by 25 Å, with a dipole correction. Its k-mesh is 2×2 shifted for structures and 3×3 shifted for energies, which are extrapolated from a Gaussian smearing of 0.2 eV. Each energy had a search for lower electronic states. rev-vdW-DF2's also tested for a magnet, and the other methods have spin only where it found one. Free molecules and solids were relaxed in rev-vdW-DF2 too, in cells and meshes of their own, and each method has one cutoff for them and the slab. Atoms count as bonded within 1.22 times the sum of their covalent radii plus 0.1 Å, and hollows of different stacking aren't told apart. Wavenumbers are with the slab held still, so by the reduced mass the stretch of a bond to one of its atoms is too low, by up to about half where that atom is much the lighter.", "search": "The learned potential PET-MAD relaxed 112 starts, which were made by docking it at random sites. It then tried 96 changes to the lowest. Another learned potential relaxed 144 more starts. DFT relaxed 5 of the proposed structures.", "known_errors": ["Against 9 binding energies of H, O and small molecules on Ru, Rh and Ir, derived from measurements, the mean absolute error was 0.33 eV (29% of the mean size) in rev-vdW-DF2, 0.49 (43%) in r²SCAN+rVV10, 0.33 (29%) in optB88-vdW and 0.29 (25%) in RPBE. In rev-vdW-DF2, all of them were too strong. RPBE's error is mostly that of NH₃ and two alkanes, which it binds too weakly or not at all. In rev-vdW-DF2, 7 differences between them of over 0.2 eV (0.61 on average) were 25% off, and 100% had the right sign. So rev-vdW-DF2 missed our pass mark (0.2 eV and 25%, with differences under 50% off and 85% right in sign). Trends between faces are barely tested. No measured case had a halogen, a precursor or a large ligand, or was on Mo or a compound.", "In all 26 whole reactions that were checked against tabulated enthalpies (of metal halides, carbonyls and RuO₄), all four methods put the way from the gaseous precursor to the film too far uphill, by a mean 1.6 to 1.9 eV a molecule (47% to 57% of the mean size). Their spread doesn't show this error, and how it's shared among the steps is unknown.", "A random 75 early fragments were searched again, about three times as hard and from another seed. In rev-vdW-DF2 that found a state over 0.1 eV lower (3% of a mean formation energy) in 6 of them, by at most 0.8 eV. The larger ones among them had had about 50 to 65 starts on PET-MAD, where later ones have 112."], "first_starts_that_became_something_else_on_PET-MAD": {"TiCpCl* + Cl*": 11, "TiH(cyclo[CCHCHCHCH])Cl2*": 1}, "formation_energy_eV": {"reaction": "Ti(solid) + 5 CH4(g) + 2 HCl(g) → TiCpCl2* + 8.5 H2(g)", "rev-vdW-DF2": -1.15, "r²SCAN+rVV10": -0.84, "optB88-vdW": -1.38, "RPBE": 1.07, "range": "2.45 eV, 221% of their mean size (0.54 eV without RPBE)", "signs": "differ, but only by RPBE's"}, "in_rev-vdW-DF2": {"bonded": "Ti to 3 Si and 2 Ti; Cl to 1 Ti (×2)", "bonds_to_the_slab_Å": {"Ti1–Si(s)": [2.62, 2.81, 3.03], "Ti1–Ti(s)": [3.3, 3.31], "Cl12–Ti(s)": [2.36], "Cl13–Ti(s)": [2.38]}, "own_bonds_Å": {"Ti1–C2": 2.38, "Ti1–C4": 2.38, "C2–C4": 1.43, "Ti1–C6": 2.4, "C4–C6": 1.42, "Ti1–C8": 2.38, "C6–C8": 1.42, "Ti1–C10": 2.39, "C2–C10": 1.41, "C8–C10": 1.42, "Ti1–Cl12": 2.46, "Ti1–Cl13": 2.44}, "bader_charge_e": -0.19, "bader_charges_e": {"Ti1": 1.49, "C2": -0.16, "C4": -0.15, "C6": -0.11, "C8": -0.13, "C10": -0.12, "Cl12": -0.66, "Cl13": -0.66}, "work_function_eV": {"clean": 4.38, "with_it": 4.12}, "d_band_centre_of_the_bonded_atoms_when_clean_eV": 0.95, "largest_move_of_a_slab_atom_Å": 0.16, "wavenumbers_cm-1": "49 58 70 73 108 118 170 185 227 231 264 271 321 323 361 588 591 799 804 813 828 832 898 907 999 1012 1051 1057 1125 1249 1359 1366 1425 1430 3124 3135 3143 3153 3159", "poses_and_their_eV_above_it_on_the_structures_mesh": [["Ti to 3 Si and 2 Ti; Cl to 1 Ti (×2)", 0.0], ["Ti to 2 Si and 3 Ti; Cl to 1 Ti (×2)", 0.27], ["Ti to 2 Si and 3 Ti; C to 1 Ti; H to 1 Ti; Cl to 1 Ti (×2)", 0.4], ["Ti to 3 Si and 2 Ti; C to 1 Ti; H to 1 Ti; Cl to 1 Ti", 0.45]], "structure_Å": "Ti1 0.00 0.00 1.92; C2 -1.85 1.16 2.86; H3 -2.74 1.37 2.28; C4 -0.71 2.02 2.97; H5 -0.60 3.00 2.53; C6 0.21 1.40 3.86; H7 1.18 1.80 4.14; C8 -0.34 0.16 4.27; H9 0.14 -0.57 4.92; C10 -1.62 0.03 3.68; H11 -2.30 -0.81 3.79; Cl12 -0.50 -2.38 2.32; Cl13 2.40 0.01 2.33; Si(s) 1.10 -1.26 -0.60; Si(s) -1.59 -0.06 -0.39; Si(s) 0.08 1.78 0.01; Ti(s) 2.64 0.65 0.05; Ti(s) -0.99 -2.52 0.02"}, "run_times": ["a search for a fragment's poses with the learned potential PET-MAD (85 atoms): 991 s on 16 vCPUs (Intel Xeon).", "relaxations with a learned potential, and not DFT (85 atoms): 29 s on one shared H100.", "rev-vdW-DF2 relaxation of a slab, 6 runs (72 to 85 atoms): 31 to 490 s each on 16 vCPUs (AMD EPYC, Intel Xeon).", "rev-vdW-DF2 single point on a slab, with a search for lower electronic states, 3 runs (72 to 85 atoms): 14 to 1,121 s each on 16 vCPUs (AMD EPYC, Intel Xeon).", "r²SCAN+rVV10 single point on a slab, with a search for lower electronic states, 2 runs (72 to 85 atoms): 104 to 145 s each on 16 vCPUs (AMD EPYC, Intel Xeon).", "optB88-vdW single point on a slab, with a search for lower electronic states, 2 runs (72 to 85 atoms): 31 to 80 s each on 16 vCPUs (AMD EPYC).", "RPBE single point on a slab, with a search for lower electronic states, 2 runs (72 to 85 atoms): 40 to 69 s each on 16 vCPUs (Intel Xeon).", "rev-vdW-DF2 force constants of an adsorbate by finite differences in the DFT code, 3 runs (85 atoms): 433 to 538 s each on 16 vCPUs (Intel Xeon)."]}